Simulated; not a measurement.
{"formula": "Cs3Al2P3", "space_group": "P2_1/m", "property": "refractive index and optical absorption", "method": {"name": "r²SCAN+rVV10 by independent particles, moved to HSE06's gap, without excitons, local fields, phonons or spin–orbit coupling", "program": "dft", "known_error": "In our tests on 54 crystals with direct gaps over 1.2 eV, it missed the refractive index measured below the gap by 3% on average, while Abbe numbers were about a quarter too high, and absorption near the edge was often only half the measured."}, "notes": ["The onsets share the error of HSE06's gap. In our tests on 150 semiconductors to which it gave 1 to 4 eV, HSE06 missed the measured gap by 0.3 eV on average, and was up to about 1 eV too narrow in ionic ones.", "Coordinates of k are in the reciprocal axes of the conventional cell.", "The remaining notes are on the crystal's structure and ground state.", "The gap in r²SCAN+rVV10 is typically 20 to 30% too narrow, by our tests."], "caution": "Some of these results are doubtful; see the notes after them.", "structure": {"cell": {"a": 7.932, "b": 5.881, "c": 10.639, "beta": 109.47}, "sites": [["Cs", "2e", 0.0264, 0.25, 0.1463], ["Cs", "2e", 0.3486, 0.25, 0.9395], ["Cs", "2e", 0.9629, 0.25, 0.5954], ["Al", "4f", 0.4903, 0.5, 0.3512], ["P", "2e", 0.3338, 0.25, 0.4652], ["P", "2e", 0.6645, 0.25, 0.2726], ["P", "2e", 0.7025, 0.25, 0.8072]], "relaxed_in": "r²SCAN+rVV10", "starting_structure": "a guess, made by putting other elements into another crystal's structure, and relaxing or resizing it with learned potentials"}, "values": {"refractive_index_at_long_wavelengths": 2.5, "electronic_permittivity": 6.25, "refractive_index_at_589_nm": 2.77, "refractive_index_at_589_nm_by_polarisation": {"nearly perpendicular to the bc plane": 2.66, "at 4° from c": 2.81, "along b": 2.83}, "birefringence_at_long_wavelengths": 0.106, "birefringence_at_589_nm": 0.173, "abbe_number": null, "onset_of_direct_absorption_at_1_per_μm_eV": 2.26, "onset_above_band_gap_eV": 0.32, "onset_of_direct_absorption_at_10_per_μm_eV": 3.03, "direct_absorption_at_589_nm_per_μm": 0.73, "efficiency_of_an_ideal_solar_cell_0.5_μm_thick_by_direct_absorption_percent": 17.5}, "ground_state": {"method": "r²SCAN+rVV10", "program": "dft", "energy_above_hull_meV_per_atom": 0, "magnetic_order": "none"}, "notes_on_the_results": {"notes": ["Every transition is moved up by 0.42 eV, which makes the least direct gap 1.94 eV, as in HSE06. That is also its band gap.", "The transition across r²SCAN+rVV10's least direct gap, at the zone-boundary point k = (0.5, 0, 0), is weak: its Kane energy 2|p|²/m is 0.40 eV, as a mean over polarisations. The first transition at that point whose mean Kane energy is 1 eV or more lies 2.14 eV higher.", "Direct absorption that is under 1 per μm, but can still matter in a thick piece, begins at the least direct gap of 1.94 eV.", "Some polarisation reaches 1 per μm at 1.97 eV, and at 2.64 eV all of them do, a spread of 0.66 eV. The first polarisation lies at 3° from c and the last nearly perpendicular to the bc plane, 83° apart.", "Up to 9 eV, the mean ε₂, smoothed by 0.1 eV, has a peak of 11 at 5.2 eV.", "Light of 589 nm lies above the direct gap, so the index there is the real part of a complex one, which we haven't tested and which can change fast with the wavelength. The mean index rises by 0.2263 from 656 to 486 nm, for an Abbe number of 7.8, which doesn't count, since the crystal absorbs at or near those wavelengths.", "Sunlight (AM1.5G) offers 16.0 mA/cm² above the band gap of 1.94 eV, of which a film 500 nm thick on a mirror, with no reflection at its front, absorbs 11.7. With only the radiative loss of a perfect absorber with that gap, a film's efficiency would be 17.5%."]}, "run_times": {"this_property": ["HSE06 single point with band energies (16 atoms, 24 k-points, bands at 5 k-points): 17 s on 16 vCPUs (AMD EPYC).", "r²SCAN+rVV10 single point with independent-particle optics (16 atoms, 36 k-points, 18-point k-mesh for the optics, 131 bands, k·p interpolation between the k-points): 70 s on 4 vCPUs (Intel Xeon).", "r²SCAN+rVV10 single point with independent-particle optics (16 atoms, 36 k-points, 1 k-point for the optics, 30 empty bands): 38 s on 4 vCPUs (Intel Xeon).", "Together these used 12 vCPU-minutes."]}}